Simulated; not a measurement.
{"formula": "NdGaO3", "space_group": "Pnma", "property": "the optical frequencies, with the atoms that move in each", "method": {"name": "lattice dynamics at Γ, starting from the crystal as relaxed in r²SCAN", "program": "our DFT code", "run_in": "r²SCAN", "as_run": ["Our DFT code calculated the vibrations at Γ by perturbation theory in r²SCAN, for the relaxed crystal."], "in_general": "The harmonic frequencies at the zone centre of the primitive cell are calculated in the ground state's own method and magnetic order, for a metal or an insulator. They leave out the longitudinal shift, anharmonicity and the rest of the zone, so they can't show that a crystal is stable. Against 15 or more crystals' measurements, r²SCAN's and HSE06's highest frequency was typically 2 or 3% off, more if soft. Our DFT code gives the force constants, or VASP the forces on displaced atoms, from which our own scripts take them. The scripts impose the crystal's symmetry and the acoustic sum rule, and find the modes.", "caveats": ["Our PAW files hold the 4f electrons of Nd in the core, as those of a trivalent ion, so its 4f moments and levels are left out unless a method treats that shell by name."]}, "notes": ["Our DFT code calculated the vibrations at Γ by perturbation theory in r²SCAN, for the relaxed crystal."], "structure": {"cell": {"a": 5.516, "b": 7.721, "c": 5.433}, "sites": [["Nd", "4c", 0.0445, 0.25, 0.4893], ["Ga", "4a", 0, 0, 0], ["O", "4c", 0.4823, 0.25, 0.5802], ["O", "8d", 0.2117, 0.543, 0.7126]], "relaxed_in": "r²SCAN", "starting_structure": "a measured one from the Crystallography Open Database"}, "values": {"lowest_optical_vibration_at_Γ_in_cm⁻¹": 94, "highest_vibration_at_Γ_without_the_longitudinal_shift_in_cm⁻¹": 695}, "notes_on_the_results": {"notes": ["Optical vibrations at Γ in cm⁻¹, each with the element that has the largest share of its kinetic energy: 94 (89% Nd), 98 (92% Nd), 112 (98% Nd), 119 (78% Nd), 120 (76% Nd), 147 (99% Nd), 150 (89% Nd), 156 (100% Nd), 166 (78% Ga), 170 (76% Ga), 172 (92% Nd), 177 (42% Nd), 179 (44% Ga), 180 (41% Ga), 195 (96% Ga), 204 (100% O), 231 (84% O), 235 (100% O), 240 (73% Ga), 254 (71% Ga), 269 (55% O), 272 (62% Ga), 281 (62% O), 286 (66% O), 294 (72% Ga), 294 (59% Ga), 298 (64% Ga), 298 (100% O), 305 (74% Ga), 320 (69% O), 337 (99% O), 344 (97% O), 347 (84% O), 353 (78% O), 355 (95% O), 362 (91% O), 371 (98% O), 381 (87% O), 398 (100% O), 399 (100% O), 404 (100% O), 434 (89% O), 454 (99% O), 460 (96% O), 463 (100% O), 475 (100% O), 524 (100% O), 534 (88% O), 544 (96% O), 551 (97% O), 565 (97% O), 573 (97% O), 578 (98% O), 597 (98% O), 622 (97% O), 669 (100% O), 695 (100% O). In a polar crystal these are the transverse frequencies.", "Each element's frequency in cm⁻¹, if one of its atoms moved in every primitive cell, all in step, with the other atoms held, as a root mean square over sites and directions: Nd 152, Ga 255 and O 434. The root mean square of all the frequencies at Γ, with the three acoustic ones as zero, is 361 cm⁻¹."]}, "run_times": {"this_calculation": ["Our DFT code, r²SCAN DFPT Γ-point phonons with their ground state (20 atoms, 36 k-points): 3.4 min on 16 vCPUs (AMD EPYC)."]}}